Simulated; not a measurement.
{"formula": "Cu3Au", "space_group": "Pm-3m", "property": "relaxed structure and ground state", "method": {"name": "r²SCANh", "program": "dft", "in_general": "The crystal is relaxed with density functional theory in a plane-wave PAW code, using r²SCANh, a hybrid of r²SCAN with a tenth of exact exchange, with spin. DFT starts from a learned potential's guess (PET-MAD or PET-OMat) where that lies near the starting structure, and from the starting structure too where the guess goes far. A few collinear magnetic orders are tried wherever a moment survives, and the relaxation keeps the starting symmetry unless such an order lowers it. All this is at 0 K, for perfectly ordered crystals, without zero-point energy, spin–orbit coupling, a Hubbard U or long-range dispersion forces. Here r²SCAN relaxes each crystal first and searches its magnetic orders. r²SCANh then relaxes it again on a coarser k-mesh, and its energy is corrected to the usual mesh by the change that r²SCAN shows between the two. That leaves an error of about 2 meV per atom in an insulator, and up to 20 in a metal. Where both functionals give a crystal no moments and a gap of over 0.15 eV, and r²SCAN shows that the coarser mesh displaces its structure, that is corrected in the same way."}, "notes": ["r²SCANh began from r²SCAN's result, and ran on a coarser k-mesh. Its energy is corrected to the usual mesh by the change that r²SCAN shows between the two, which in a metal leaves it uncertain by 5 to 20 meV per atom."], "structure": {"cell": {"a": 3.736}, "sites": [["Cu", "3c", 0, 0.5, 0.5], ["Au", "1a", 0, 0, 0]], "relaxed_in": "r²SCANh", "starting_structure": "a measured one from the Crystallography Open Database", "before_relaxation": {"space_group": "Pm-3m", "cell": {"a": 3.74}, "sites": [["Cu", "3c", 0, 0.5, 0.5], ["Au", "1a", 0, 0, 0]]}}, "values": {"volume_Å3_per_atom": 13.04, "density_g_per_cm3": 12.34, "formation_energy_eV_per_atom": -0.056, "band_gap_eV": 0.0, "magnetic_order": "none"}, "measured": ["Measured at an unlisted temperature: a = 3.740 Å (Crystal Structures, page 89, 1973; COD 9013496). The relaxed volume is 0.3% smaller."], "notes_on_the_results": {"notes": ["Relaxed Cu₃Au: space group Pm-3m, 4 atoms in the primitive cell, 13.04 Å³ per atom, 12.34 g/cm³", "Neighbours: Cu has 8 Cu at 2.64 Å and 4 Au at 2.64 Å [cuboctahedron]. Au has 12 Cu at 2.64 Å [cuboctahedron]. The shortest Au–Au distance is 3.74 Å.", "Formation energy: −0.056 eV per atom, from fcc Cu (space group Fm-3m) and fcc Au (space group Fm-3m).", "Magnetism: no moments. No lower state with moments came from a search in r²SCAN.", "r²SCAN had relaxed the crystal to 13.02 Å³ per atom.", "Band gap (r²SCANh): none, so it is a metal."]}, "run_times": {"this_calculation": ["r²SCAN single point, 6 runs (4 atoms): from 4 s (686 k-points, light settings) to 8 s (4,394 k-points) on 4 vCPUs (AMD EPYC), summing to 33 s.", "r²SCAN relaxation, 2 runs (4 atoms): 6 s (686 k-points, 5 steps) and 12 s (4,394 k-points, 4 steps) on 4 vCPUs (AMD EPYC).", "r²SCANh relaxation (4 atoms, 500 k-points, 3 steps): 2.6 min on 16 vCPUs (Intel Xeon).", "Together these used 45 vCPU-minutes."]}}